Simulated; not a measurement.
{"series": "Knocking Mo, kicked with all its shared ligands, off bare Mo(100), along the normal, after a modification (added Cl)", "what_changes": "the coverage, and with it the site", "about": "These values are gathered from the members' own records, and the series may have further members that aren't given here. A pair of members is compared in the methods that have both. The methods disagree on it if two put it in opposite orders, each by more than any stated margin, and it's otherwise too close to tell if one is within that margin. Signs are counted likewise. A percentage is null where the mean size is within the margin. Agreement between methods doesn't show that they're right.", "quantities": [{"quantity": "the least kick that takes it off, in eV", "methods_and_checks": ["Molecular dynamics in r²SCAN in VASP, on few k-points, with each threshold found to within 3%. Where surfaces are compared, each has one site, chosen for its few bonds to the host, and beside a foreign atom if any is. It needn't be the easiest site. A group's atoms all get the same velocity, and the threshold for a recoil of just one of them could be quite different. A sample was searched again in other functionals. Three thresholds in r²SCAN were checked against electron-beam damage. A threshold's largest part is the energy to free an atom, which was checked by 24 elements' cohesive energies, without zero-point or spin–orbit terms. In r²SCAN those are a mean of 0.36 eV (6%) off, and the differences between elements 0.51 eV (25%), of which 94% have the right sign. The three thresholds meet the marks that were set beforehand, but those differences miss theirs, of 20%, so a comparison between elemental solids is rough."], "members": [{"member": "6 in the cell, or 7.6 per nm²: MoCl₂ from atom 48, with 11 bonds to Mo", "note": "Its own record lists doubts.", "r²SCAN": 8.26}, {"member": "8 in the cell, or 10.1 per nm²: MoCl₂ from atom 24, with 11 bonds to Mo", "note": "Its own record lists doubts.", "r²SCAN": 6.04}]}, {"quantity": "the frozen removal energy, in eV", "methods_and_checks": ["In VASP, on few k-points. The energy to take the kicked atoms far away with every atom frozen, theirs and the slab's, as single points on the r²SCAN structure. The slab and the free atoms are each neutral, and each the lowest that a few starting spins led to. The other methods start from r²SCAN's electronic states, and only rVV10 has long-range dispersion. Nothing relaxes, so it's more than a desorption energy. It can't be measured."], "members": [{"member": "6 in the cell, or 7.6 per nm²: MoCl₂ from atom 48, with 11 bonds to Mo", "note": "Its own record lists doubts.", "r²SCAN": 8.88, "r²SCAN+rVV10": 9.62, "PBEsol": 10.16, "RPBE": 7.55}, {"member": "8 in the cell, or 10.1 per nm²: MoCl₂ from atom 24, with 11 bonds to Mo", "note": "Its own record lists doubts.", "r²SCAN": 7.08, "r²SCAN+rVV10": 7.89, "PBEsol": 8.61, "RPBE": 5.77}], "agreement": {"margin": 0.1, "all methods": {"on_each_member's_sign": {"agree": 2, "disagree": 0}, "on_each_pair's_order": {"agree": 1, "disagree": 0}}, "r²SCAN+rVV10 against r²SCAN": {"on_each_member's_sign": {"agree": 2, "disagree": 0}, "on_each_pair's_order": {"agree": 1, "disagree": 0}, "mean_difference": 0.775, "mean_absolute_difference_as_percent_of_the_mean_size": 9.7, "mean_absolute_difference_in_changes_between_members_as_percent_of_their_mean_size": 3.9}, "PBEsol against r²SCAN": {"on_each_member's_sign": {"agree": 2, "disagree": 0}, "on_each_pair's_order": {"agree": 1, "disagree": 0}, "mean_difference": 1.4, "mean_absolute_difference_as_percent_of_the_mean_size": 17.6, "mean_absolute_difference_in_changes_between_members_as_percent_of_their_mean_size": 13.9}, "RPBE against r²SCAN": {"on_each_member's_sign": {"agree": 2, "disagree": 0}, "on_each_pair's_order": {"agree": 1, "disagree": 0}, "mean_difference": -1.32, "mean_absolute_difference_as_percent_of_the_mean_size": 16.5, "mean_absolute_difference_in_changes_between_members_as_percent_of_their_mean_size": 1.1}}}]}